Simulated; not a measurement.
{"formula": "BaAgSeF", "space_group": "P4/nmm", "property": "core-level binding energy in X-ray photoemission", "of": {"line": "Se 3d5/2"}, "method": {"name": "HSE06 without the valence electrons' spin–orbit coupling, with a core electron taken out of one atom in a supercell of 64 atoms, and the valence electrons relaxed (ΔSCF)", "program": "dft", "known_error": "In our tests without moments, this calculation in HSE06 put 15 measured lines of elements past Ti too low by 0.4 to 2.8 eV, so only differences between one element's crystals should be set against measurements."}, "notes": ["The hole leaves the supercell charged. The DFT code adds 0.36 eV for its periodic images, with the electrons' permittivity of 4.3 to 5.5 that it gives in r²SCAN.", "Counted from the valence band's top, an energy tells as much of that top as of the atom's charge, and a spectrum that is counted from the Fermi level would lie higher.", "The energies are the calculation's own, with no measured line to set their scale. In the supercell, the DFT code's search for a lower state of the electrons was off. Satellites, vibrations and surfaces are left out.", "The remaining notes are on the crystal's structure and ground state.", "r²SCAN puts Cu's and Ag's filled d levels too high, so such a compound's gap is typically 0.6 to 1.1 eV too narrow, and can close."], "values": {"binding_energy_from_the_valence_band_top_eV": 52.45, "counted_from": "the valence band's top"}, "structure": {"origin_choice": 2, "cell": {"a": 4.354, "c": 9.489}, "sites": [["Ag", "2a", 0.75, 0.25, 0], ["Ba", "2c", 0.25, 0.25, 0.3411], ["Se", "2c", 0.25, 0.25, 0.8185], ["F", "2b", 0.75, 0.25, 0.5]], "relaxed_in": "r²SCAN", "starting_structure": "a calculated one from the Materials Project"}, "ground_state": {"method": "r²SCAN", "program": "dft", "energy_above_hull_meV_per_atom": 0, "magnetic_order": "none"}, "notes_on_the_results": {"notes": ["The same calculation in plain r²SCAN gives 53.78 eV. Part of that difference is the core's own, and alike in all of the element's crystals."]}, "run_times": {"this_property": ["HSE06 single point (8 atoms, 64 k-points): 11 s on 16 vCPUs (AMD EPYC).", "r²SCAN DFPT permittivity and Born charges with their ground state (8 atoms, 100 k-points, further k-points of its own for the field's response): 16 s on 16 vCPUs (AMD EPYC).", "pydefect, image-charge correction: 1 s on 4 vCPUs (Intel Xeon).", "HSE06 ΔSCF core-level binding energy from a ground state and a spin-polarised core-hole run (64 atoms, 2×2×2 k-mesh): 25 min on 32 vCPUs (Intel Xeon).", "r²SCAN single point (8 atoms, 64 k-points): 4 s on 4 vCPUs (AMD EPYC).", "r²SCAN ΔSCF core-level binding energy from a ground state and a spin-polarised core-hole run (64 atoms, 2×2×2 k-mesh): 1.8 min on 16 vCPUs (AMD EPYC).", "Together these used 14 vCPU-hours."]}}